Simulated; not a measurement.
{"formula": "La5YTe6", "space_group": "C2/m", "property": "relaxed structure and formation energy", "method": {"name": "r²SCAN+rVV10", "program": "dft"}, "notes": ["A learned potential took the relaxation's first steps, and DFT finished it. No distortion of lower symmetry was looked for, except any that an order of spins or orbitals brings, so the crystal may be unstable against one.", "The values with spin–orbit coupling rest on a further run, with no atom moved. All the others leave it out.", "The hull is built from a list of measured and predicted phases of these elements, in the same method. Most of those were relaxed by a learned potential and then loosely by DFT, which in a few left the potential's cell as it was.", "In our tests the cohesive energies of 22 transition metals missed by 0.4 eV per atom on average, and a compound carries its elements' errors in proportion.", "The states at the Fermi level are averaged over about 0.1 eV.", "A label such as La1 counts that element's sites, in the structure's order.", "The formation energy is relative to double hcp La, hcp Y (ferromagnetic in r²SCAN+rVV10, unlike the real metal; the moments lower that metal by about 40 meV per Y atom) and trigonal Te.", "Our list of phases has no other structure of this formula, so none was compared."], "values": {"formation_energy_eV_per_atom": -1.789, "energy_above_hull_meV_per_atom": 9, "cohesive_energy_eV_per_atom": 5.17, "band_gap_eV": 0.0, "states_at_fermi_level_per_eV_per_atom": 0.66, "unenhanced_sommerfeld_coefficient_mJ_per_K2_per_mol_of_atoms": 1.56, "density_g_per_cm3": 6.52, "volume_Å3_per_atom": 32.9, "magnetic_order": "none", "formation_energy_with_spin_orbit_eV_per_atom": -1.782, "band_gap_with_spin_orbit_eV": 0.0, "states_at_fermi_level_with_spin_orbit_per_eV_per_atom": 0.66, "dimensions_of_bonding": 3, "is_polar": false, "nearest_neighbours_Å": {"Y–Te": 3.1, "La–Te": 3.21}, "neighbours": {"La1": "6 Te (4 at 3.21 and 2 at 3.28 Å) [LaTe₆ octahedron, angles 86 to 94°]", "La2": "6 Te (2 at 3.21, 2 at 3.24 and 2 at 3.25 Å) [LaTe₆ octahedron, angles 86 to 93°]", "La3": "6 Te (4 at 3.21 and 2 at 3.23 Å) [LaTe₆ octahedron]", "Y": "6 Te (4 at 3.10 and 2 at 3.13 Å) [YTe₆ octahedron]", "Te1": "1 Y at 3.13 Å and 5 La (2 at 3.23, 2 at 3.24 and 1 at 3.28 Å)", "Te2": "1 Y at 3.10 Å and 5 La (4 at 3.21 and 1 at 3.25 Å)"}, "lowest_mixture_of_other_formulas": [{"formula": "LaTe", "space_group": "Fm-3m", "share_of_atoms": 0.833, "formation_energy_eV_per_atom": -1.842, "structure_is_from": "the Materials Project"}, {"formula": "YTe", "space_group": "P6_3/mmc", "share_of_atoms": 0.167, "formation_energy_eV_per_atom": -1.578, "structure_is_by_analogy": true}], "energy_above_that_mixture_meV_per_atom": 9}, "structure": {"cell": {"a": 7.845, "b": 13.577, "c": 7.859, "beta": 109.4}, "sites": [["La", "2a", 0, 0, 0], ["La", "4g", 0, 0.3272, 0], ["La", "4h", 0, 0.1658, 0.5], ["Y", "2d", 0, 0.5, 0.5], ["Te", "4i", 0.2607, 0, 0.7484], ["Te", "8j", 0.2415, 0.3385, 0.7418]], "relaxed_in": "r²SCAN+rVV10", "before_relaxation": {"source": "a calculated one from the Alexandria database", "space_group": "C2/m", "cell": {"a": 7.863, "b": 13.664, "c": 7.872, "beta": 109.63}, "sites": [["La", "2a", 0, 0, 0], ["La", "4g", 0, 0.3279, 0], ["La", "4h", 0, 0.1656, 0.5], ["Y", "2d", 0, 0.5, 0.5], ["Te", "4i", 0.2601, 0, 0.7487], ["Te", "8j", 0.2421, 0.3381, 0.7424]]}}, "notes_on_the_results": {"notes": ["Through their 6 Te, La1 and La2 each share edges with 10 La and 2 Y, and corners with 4 La (La–Te–La 175 to 176°) and 2 Y. Through its 6 Te, La3 shares edges with 9 La and 3 Y, and corners with 6 La (La–Te–La 175 to 176°). Through its 6 Te, Y shares edges with 12 La, and corners with 6 La.", "The YTe in the mixture lies 35 meV per atom below a measured form, which is in space group Fm-3m (COD 9008769).", "The relaxed crystal is itself among the listed phases, one from Alexandria.", "No lower state came from starting with parallel or opposed spins."], "on_the_method": {"known_error": "On compounds with a large volume per atom in our tests, it missed measured formation enthalpies by 0.06 eV per atom and volumes by 1.7% on average. Its competing phases and elements may have used any of our builds. Put on one zero, their energies agreed within 0.13 meV per atom in nine of ten, but about one magnetic run in fifty ended in another state."}}, "run_times": {"relaxation_and_ground_state": ["The learned potential PET-MAD, first guess at the structure, which DFT may not use (12 atoms): 13 s on 4 vCPUs (AMD EPYC).", "r²SCAN+rVV10 single point (12 atoms, 3×3×3 k-mesh, spin-polarised): 25 s on 4 vCPUs (AMD EPYC).", "r²SCAN+rVV10 single point, 10 runs (12 atoms): from 9 s (100 k-points, light settings) to 25 s (100 k-points, spin-polarised, light settings) on 16 vCPUs (AMD EPYC), summing to 2.7 min.", "r²SCAN+rVV10 relaxation, 2 runs (12 atoms): 23 s (108 k-points, 5 steps) and 32 s (294 k-points, 4 steps) on 16 vCPUs (AMD EPYC).", "r²SCAN+rVV10 single point with band energies (12 atoms, 5×5×5 k-mesh, bands at 189 k-points): 22 s on 16 vCPUs (AMD EPYC).", "r²SCAN+rVV10 single point with density of states (12 atoms, 60 k-points, 480-point k-mesh for the density of states): 20 s on 16 vCPUs (AMD EPYC).", "r²SCAN+rVV10+SOC single point with density of states (12 atoms, 60 k-points, 480-point k-mesh for the density of states): 80 s on 16 vCPUs (Intel Xeon).", "Together these used 93 vCPU-minutes."]}}